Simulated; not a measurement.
{"formula": "SrScPt", "space_group": "P4/nmm", "property": "relaxed structure and formation energy", "method": {"name": "r²SCAN", "program": "dft", "known_error": "On alloys and other crystals with few anions or none in our tests, it missed measured formation enthalpies by 0.05 eV per atom and volumes by 1.5% on average. Its competing phases and elements may have used any of our builds. Put on one zero, their energies agreed within 0.13 meV per atom in nine of ten, but about one magnetic run in fifty ended in another state."}, "notes": ["A learned potential took the relaxation's first steps, and DFT finished it. No distortion of lower symmetry was looked for, except any that an order of spins or orbitals brings, so the crystal may be unstable against one.", "The values with spin–orbit coupling rest on a further run, with no atom moved. All the others leave it out.", "The hull is built from a list of measured and predicted phases of these elements, in the same method. Most of those were relaxed by a learned potential and then loosely by DFT, which in a few left the potential's cell as it was.", "In our tests the cohesive energies of 22 transition metals missed by 0.4 eV per atom on average, and a compound carries its elements' errors in proportion.", "The states at the Fermi level are averaged over about 0.1 eV.", "The formation energy is relative to fcc Sr (ferromagnetic in r²SCAN, unlike the real metal; the moments lower that metal by about 8 meV per Sr atom), hcp Sc (ferromagnetic in r²SCAN, unlike the real metal; the moments lower that metal by about 40 meV per Sc atom) and fcc Pt.", "Our list of phases has no other structure of this formula, so none was compared."], "caution": "Some of these results are doubtful; see the notes after them.", "values": {"formation_energy_eV_per_atom": -0.893, "energy_above_hull_meV_per_atom": 5, "cohesive_energy_eV_per_atom": 4.73, "band_gap_eV": 0.0, "states_at_fermi_level_per_eV_per_atom": 0.98, "unenhanced_sommerfeld_coefficient_mJ_per_K2_per_mol_of_atoms": 2.32, "density_g_per_cm3": 6.69, "volume_Å3_per_atom": 27.12, "magnetic_order": "none", "formation_energy_with_spin_orbit_eV_per_atom": -0.887, "band_gap_with_spin_orbit_eV": 0.0, "states_at_fermi_level_with_spin_orbit_per_eV_per_atom": 0.8, "dimensions_of_bonding": 3, "is_polar": false, "nearest_neighbours_Å": {"Sc–Pt": 2.72, "Sr–Pt": 3.46}, "neighbours": {"Sr": "5 Pt (4 at 3.46 and 1 at 3.61 Å), 4 Sc at 3.61 Å and 4 Sr at 3.95 Å", "Sc": "4 Pt at 2.72 Å, 4 Sc at 3.20 Å and 4 Sr at 3.61 Å [distorted cuboctahedron]", "Pt": "4 Sc at 2.72 Å and 5 Sr (4 at 3.46 and 1 at 3.61 Å)"}, "lowest_mixture_of_other_formulas": [{"formula": "Sc3Pt2", "space_group": "P-3m1", "share_of_atoms": 0.417, "formation_energy_eV_per_atom": -1.157, "structure_is_from": "OQMD"}, {"formula": "Sr4Pt", "space_group": "Cmce", "share_of_atoms": 0.417, "formation_energy_eV_per_atom": -0.469, "structure_is_from": "Alexandria"}, {"formula": "ScPt", "space_group": "Cmcm", "share_of_atoms": 0.167, "formation_energy_eV_per_atom": -1.32, "structure_is_from": "OQMD"}], "energy_above_that_mixture_meV_per_atom": 5}, "structure": {"origin_choice": 2, "cell": {"a": 4.532, "c": 7.922}, "sites": [["Sr", "2c", 0.25, 0.25, 0.3546], ["Sc", "2a", 0.75, 0.25, 0], ["Pt", "2c", 0.25, 0.25, 0.8107]], "relaxed_in": "r²SCAN", "before_relaxation": {"source": "a calculated one from the Open Quantum Materials Database", "space_group": "P4/nmm", "origin_choice": 2, "cell": {"a": 4.52, "c": 7.953}, "sites": [["Sr", "2c", 0.25, 0.25, 0.3539], ["Sc", "2a", 0.75, 0.25, 0], ["Pt", "2c", 0.25, 0.25, 0.8094]]}}, "notes_on_the_results": {"notes": ["The ScPt in the mixture lies 15 meV per atom below a measured form, which is in space group Pm-3m (COD 1523662).", "The relaxed crystal is itself among the listed phases, one from OQMD.", "No lower state came from starting with parallel or opposed spins.", "Spin–orbit coupling's change in the states at the Fermi level is so large that it may come from a sharp peak in the density of states, and is then unreliable."]}, "run_times": {"relaxation_and_ground_state": ["The learned potential PET-MAD, first guess at the structure, which DFT may not use (6 atoms): 14 s on 4 vCPUs (AMD EPYC).", "r²SCAN single point, 15 runs: from 10 s (6 atoms, 192 k-points, light settings) to 30 s (12 atoms, 128 k-points, spin-polarised, light settings) on 4 vCPUs (AMD EPYC), summing to 4.7 min.", "r²SCAN single point, 2 runs (12 atoms, spin-polarised, light settings): 11 s (128 k-points) and 12 s (96 k-points) on 16 vCPUs (AMD EPYC).", "r²SCAN relaxation (6 atoms, 256 k-points, 6 steps): 22 s on 4 vCPUs (AMD EPYC).", "r²SCAN single point with band energies (6 atoms, 294 k-points, bands at 129 k-points): 24 s on 4 vCPUs (AMD EPYC).", "r²SCAN single point with density of states (6 atoms, 128 k-points, 1,024-point k-mesh for the density of states): 15 s on 4 vCPUs (AMD EPYC).", "r²SCAN+SOC single point with density of states (6 atoms, 128 k-points, 1,024-point k-mesh for the density of states): 18 s on 16 vCPUs (AMD EPYC).", "Together these used 35 vCPU-minutes."]}}